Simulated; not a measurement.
{"formula": "Sc2SnSe4", "space_group": "Cmcm", "property": "refractive index and optical absorption", "method": {"name": "r²SCAN by independent particles, moved to HSE06's gap, without excitons, local fields, phonons or spin–orbit coupling", "program": "dft", "known_error": "In our tests on 54 crystals with direct gaps over 1.2 eV, it missed the refractive index measured below the gap by 3% on average, while Abbe numbers were about a quarter too high, and absorption near the edge was often only half the measured."}, "notes": ["The onsets share the error of HSE06's gap. In our tests on 150 semiconductors to which it gave 1 to 4 eV, HSE06 missed the measured gap by 0.3 eV on average, and was up to about 1 eV too narrow in ionic ones."], "caution": "Some of these results are doubtful; see the notes after them.", "values": {"refractive_index_at_long_wavelengths": 3.12, "electronic_permittivity": 9.71, "refractive_index_at_589_nm": 3.63, "refractive_index_at_589_nm_by_polarisation": {"along a": 3.81, "along b": 3.57, "along c": 3.5}, "birefringence_at_long_wavelengths": 0.154, "birefringence_at_589_nm": 0.306, "abbe_number": null, "onset_of_direct_absorption_at_1_per_μm_eV": 1.72, "onset_above_band_gap_eV": 0.61, "onset_of_direct_absorption_at_10_per_μm_eV": 2.53, "direct_absorption_at_589_nm_per_μm": 2.5, "efficiency_of_an_ideal_solar_cell_0.5_μm_thick_by_direct_absorption_percent": 15.8}, "structure": {"cell": {"a": 3.917, "b": 12.971, "c": 13.495}, "sites": [["Sc", "8f", 0, 0.3608, 0.0617], ["Sn", "4c", 0, 0.0912, 0.25], ["Se", "4a", 0, 0, 0], ["Se", "4c", 0, 0.4387, 0.25], ["Se", "8f", 0, 0.2678, 0.6141]], "relaxed_in": "r²SCAN", "starting_structure": "a calculated one from the Alexandria database"}, "ground_state": {"method": "r²SCAN", "program": "dft", "energy_above_hull_meV_per_atom": 44, "magnetic_order": "none"}, "notes_on_the_results": {"notes": ["Every transition is moved up by 0.45 eV, which makes the least direct gap 1.60 eV, as in HSE06. The band gap in HSE06 is 1.11 eV, and without phonons nothing is absorbed between the two.", "The transition across r²SCAN's least direct gap, at Γ, is weak: its Kane energy 2|p|²/m is 0.08 eV, as a mean over polarisations (0.00 along a, 0.00 along b and 0.24 along c). The first transition at that point whose mean Kane energy is 1 eV or more lies 0.81 eV higher.", "Some polarisation reaches 1 per μm at 1.70 eV, and at 2.26 eV all of them do, a spread of 0.56 eV. By axis, it is first reached at 2.26 eV along a, 1.71 eV along b and 1.70 eV along c.", "Up to 9 eV, the mean ε₂, smoothed by 0.1 eV, has a peak of 16 at 4.0 eV.", "Light of 589 nm lies above the direct gap, so the index there is the real part of a complex one, which we haven't tested and which can change fast with the wavelength. The mean index rises by 0.6812 from 656 to 486 nm, for an Abbe number of 3.9, which doesn't count, since the crystal absorbs at or near those wavelengths.", "Sunlight (AM1.5G) offers 44.1 mA/cm² above the band gap of 1.11 eV, of which a film 500 nm thick on a mirror, with no reflection at its front, absorbs 21.6 by direct transitions. With only the radiative loss of a perfect absorber with that gap, a film's efficiency would be 15.8%. With so indirect a gap a real film also absorbs with a phonon's help, as silicon does, and could be far more efficient.", "The remaining notes are on the crystal's structure and ground state.", "Another structure of this formula, one built by analogy in space group Pnma, lies 6 meV per atom below the crystal.", "At its size, the gap in r²SCAN is typically 20 to 40% too narrow, by our tests, and can be under half the real one."]}, "run_times": {"this_property": ["HSE06 single point with band energies, 2 runs (14 atoms, 54 k-points): 25 s (bands at 1 k-point) and 28 s (bands at 6 k-points) on 16 vCPUs (AMD EPYC).", "r²SCAN single point with independent-particle optics (14 atoms, 96 k-points, 183 bands, k·p interpolation between the k-points): 1.9 min on 4 vCPUs (AMD EPYC).", "r²SCAN single point with independent-particle optics (14 atoms, 96 k-points, 1 k-point for the optics, 42 empty bands): 43 s on 4 vCPUs (AMD EPYC).", "Together these used 24 vCPU-minutes."]}}